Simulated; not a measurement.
{"formula": "LaMgGe", "space_group": "Pnma", "property": "Bader charges", "method": {"name": "r²SCAN, with Bader's analysis of the density", "program": "our DFT code", "known_error": "In our tests on over 100 crystals, our DFT code's and VASP's mean charges of an element differed by 0.01 e in the median, and by about 0.3 e at most, in perchlorates, where our DFT code's match a calculation with all the electrons."}, "notes": ["A Bader charge is not an oxidation state: in a salt it's usually smaller, and in an alloy it also counts how the atoms share the space.", "Our own script averages the atoms' charges, and gives any maximum of the density on a bond between two like atoms of a non-metal or metalloid to those atoms."], "caution": "Some of these results are doubtful; see the notes after them.", "values": {"mean_charges_e": null}, "structure": {"cell": {"a": 7.636, "b": 4.416, "c": 8.877}, "sites": [["La", "4c", 0.0201, 0.25, 0.1748], ["Mg", "4c", 0.1449, 0.25, 0.5585], ["Ge", "4c", 0.2785, 0.25, 0.8817]], "relaxed_in": "r²SCAN", "starting_structure": "a calculated one from the Alexandria database"}, "ground_state": {"method": "r²SCAN", "program": "our DFT code", "energy_above_hull_meV_per_atom": 10, "magnetic_order": "ferromagnetic", "kind_of_order_is_decided_in_this_method": false}, "notes_on_the_results": {"notes": ["A run for this analysis departs from the ground state's: a moment differs by 0.73 μB. So one of the two isn't converged, or they are in different states. For that reason its figures, which follow, don't count as the crystal's values.", "Bader charges, in e, as each element's mean: La +1.23, Mg +1.35 and Ge −2.58.", "The atoms' regions have mean volumes, in Å³, of: La 25.9, Mg 8.8 and Ge 40.2.", "The remaining notes are on the crystal's structure and ground state.", "The magnetic order is undecided, since the lowest states are too close to rank with confidence. DFT often gives a metal weak moments that the real one lacks, so this one's may not be real."]}, "run_times": {"this_property": ["Our DFT code, r²SCAN single point with Bader charges, 2 runs (12 atoms, 288 k-points, spin-polarised): 77 to 95 s each on 16 vCPUs (AMD EPYC)."]}}